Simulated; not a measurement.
{"material": "amorphous Ti₄₃Zr₃₀Si₂₇", "nominal_atomic_percent": {"Si": 27.0, "Ti": 43.0, "Zr": 30.0}, "how_its_cells_were_made": "The learned potential PET-MAD-S 1.6 cooled 6 melts of about 100 atoms (starting temperature 2300 to 2600 K) at 25 to 28 K/ps, with its pressure corrected to DFT's, to 45% of their starting temperature, and then to 300 K in a few ps. VASP, in r²SCAN at one k-point, without spin, then relaxed each glass's atoms and volume at 0 K. So fast a quench leaves more disorder than a real glass has, and the composition may really crystallise or unmix.", "cell": "Number 2 of 6. One cell's values scatter about the glass's.", "atoms_in_the_cell": {"Si": 27, "Ti": 43, "Zr": 30}, "structure": {"method": "A learned potential's quench, relaxed in r²SCAN by VASP.", "cubic_cell_side_angstrom": 12.136, "positions_angstrom": {"Si": [[5.64, 10.17, 7.79], [4.76, 0.68, 11.4], [6.15, 2.98, 2.62], [7.46, 7.09, 9.67], [4.78, 0.02, 4.41], [11.92, 1.48, 10.75], [11.67, 2.18, 4.06], [3.14, 0.67, 7.28], [10.75, 9.38, 1.88], [5.95, 11.03, 2.4], [1.75, 6.28, 2.59], [8.7, 0.83, 7.5], [1.82, 0.02, 1.54], [1.18, 6.32, 4.93], [6.2, 7.02, 4.09], [3.04, 2.96, 2.13], [10.32, 7.52, 3.5], [8.66, 11.34, 11.38], [6.97, 2.81, 10.84], [4.14, 5.72, 11.63], [10.22, 4.28, 0.99], [1.19, 10.93, 5.23], [9.46, 5.34, 4.88], [3.98, 6.02, 8.4], [11.12, 6.95, 10.47], [0.68, 3.67, 8.34], [2.46, 9.43, 10.5]], "Ti": [[1.44, 11.67, 11.08], [6.97, 4.5, 4.76], [2.06, 4.69, 0.59], [3.74, 10.7, 0.41], [4.55, 2.8, 4.56], [11.96, 9.33, 10.89], [8.58, 11.0, 1.83], [11.55, 5.2, 3.24], [5.96, 4.98, 9.86], [7.54, 3.97, 0.84], [11.95, 11.58, 3.2], [10.47, 2.56, 8.58], [4.83, 3.3, 0.13], [11.03, 5.49, 8.39], [7.51, 9.65, 9.55], [2.48, 1.96, 11.76], [2.93, 4.06, 9.92], [8.4, 7.69, 5.29], [6.39, 10.29, 12.02], [0.27, 8.16, 8.4], [1.7, 1.53, 9.15], [11.18, 10.01, 6.34], [9.82, 1.04, 2.48], [3.63, 10.59, 6.14], [5.59, 4.1, 7.27], [8.15, 8.65, 2.62], [3.94, 11.34, 9.4], [11.11, 7.16, 6.03], [9.01, 2.91, 5.98], [1.53, 6.0, 7.46], [9.21, 3.31, 3.25], [4.76, 2.21, 9.26], [3.08, 10.51, 3.22], [4.39, 0.88, 1.96], [1.49, 8.58, 6.11], [10.11, 0.37, 5.36], [1.86, 3.98, 4.1], [5.49, 8.53, 2.03], [0.52, 8.57, 3.58], [3.33, 8.59, 8.02], [7.63, 2.96, 8.47], [9.63, 10.05, 4.19], [1.09, 9.73, 1.12]], "Zr": [[1.29, 10.83, 8.13], [0.17, 2.38, 1.47], [7.04, 1.01, 0.82], [4.11, 5.65, 5.59], [6.57, 6.7, 0.11], [8.28, 10.37, 6.85], [5.87, 0.78, 6.8], [8.38, 6.0, 2.37], [9.09, 8.63, 11.8], [4.93, 8.21, 10.29], [9.49, 2.02, 11.55], [3.09, 7.84, 0.84], [6.14, 9.75, 4.84], [11.68, 4.15, 5.94], [2.28, 1.09, 4.13], [9.65, 8.24, 8.49], [6.11, 7.51, 7.22], [11.12, 11.66, 0.38], [10.43, 11.46, 9.23], [12.06, 4.21, 10.92], [0.4, 1.26, 6.6], [4.64, 5.37, 2.39], [3.5, 7.92, 4.06], [1.81, 6.76, 10.41], [11.63, 6.86, 0.96], [6.99, 0.26, 9.63], [2.89, 3.32, 6.9], [7.35, 0.86, 4.02], [8.36, 5.49, 7.41], [9.0, 5.12, 10.7]]}}, "density": {"method": "The volume that VASP's r²SCAN gave after the learned potential's quench.", "known_error": "Against 31 measured amorphous metals it was 3% high on average, and its root-mean-square error in a change was 9%.", "g_per_cm3": 5.16}, "resistivity": {"method": "Calculated by the Kubo–Greenwood formula, in r²SCAN without spin, by our plane-wave PAW DFT code, at 500 eV on a shifted 3×3×3 mesh. The formula's delta function is broadened to a half-width of 0.1 eV at 1/e of its height. The conductivity is averaged over the axes. The structure is VASP's relaxed one, with no thermal motion, so the temperature enters only by the Fermi function. Spin–orbit coupling, localisation beyond the cell, and a real sample's impurities, voids and surfaces are left out.", "known_error": "It narrowly missed our bar on 93 measured amorphous metals with under 40% of Mn, Fe and Co. It was about 10% low on average, and the root-mean-square error of the logarithm was 26% (32% among films), against 53% for one constant. By a split made afterwards, the 71 that are based on transition metals give 21% against 28%, with 83% of clearly different pairs in the right order, where our bar is 85%. All ten that measure over 300 µΩ cm came out at 0.4 to 0.7 of that. Only one of the 93 held nitrogen, and none was a boride or phosphide of an early transition metal.", "at_300_k_microohm_cm": 196.0, "at_other_broadenings_microohm_cm": {"0.05 eV": 194.0, "0.2 eV": 189.0, "0.4 eV": 188.0}, "notes_on_the_results": {"cautions": ["Among the checked alloys that were calculated at 100 to 200 µΩ cm, one constant did as well as this method (22%), so a small difference from another such alloy may not be real."]}}, "density_of_states": {"method": "Our sums over the same levels, in r²SCAN without spin, by our plane-wave PAW DFT code, each broadened by exp(−x²/s²) with s = 0.15 eV, and counting both spins.", "known_error": "It wasn't checked against measurements. A measured Sommerfeld coefficient is larger than the bare one, by the electrons' coupling to vibrations and spins.", "at_the_fermi_level_per_ev_and_atom": 0.89}, "run_times": ["r²SCAN ground state and Kubo–Greenwood sums in our DFT code (100 atoms): 248 s on 16 vCPUs (AMD EPYC)."]}